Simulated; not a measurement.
{"formula": "RbZnScBr6", "space_group": "P312", "property": "relaxed structure and formation energy", "method": {"name": "r²SCAN+rVV10", "program": "dft"}, "notes": ["A learned potential took the relaxation's first steps, and DFT finished it. No distortion of lower symmetry was looked for, except any that an order of spins or orbitals brings, so the crystal may be unstable against one.", "The hull is built from a list of measured and predicted phases of these elements, in the same method. Most of those were relaxed by a learned potential and then loosely by DFT, which in a few left the potential's cell as it was.", "In our tests the cohesive energies of 22 transition metals missed by 0.4 eV per atom on average, and a compound carries its elements' errors in proportion.", "The formation energy is relative to bcc Rb, hcp Zn, hcp Sc (ferromagnetic in r²SCAN+rVV10, unlike the real metal; the moments lower that metal by about 40 meV per Sc atom) and solid Br₂.", "Our list of phases has no other structure of this formula, so none was compared.", "The gap of a halide in r²SCAN+rVV10 is typically 25 to 35% too narrow, by our tests."], "structure": {"cell": {"a": 6.784, "c": 7.548}, "sites": [["Rb", "1a", 0, 0, 0], ["Zn", "1d", "1/3", "2/3", 0.5], ["Sc", "1f", "2/3", "1/3", 0.5], ["Br", "6l", 0.0038, 0.3704, 0.2994]], "relaxed_in": "r²SCAN+rVV10", "before_relaxation": {"source": "a calculated one from the Alexandria database", "space_group": "P312", "cell": {"a": 6.926, "c": 7.74}, "sites": [["Rb", "1a", 0, 0, 0], ["Zn", "1d", "1/3", "2/3", 0.5], ["Sc", "1f", "2/3", "1/3", 0.5], ["Br", "6l", 0.0017, 0.3755, 0.302]]}}, "values": {"formation_energy_eV_per_atom": -1.62, "energy_above_hull_meV_per_atom": 52, "cohesive_energy_eV_per_atom": 3.36, "band_gap_eV": 3.36, "gap_is_direct": true, "least_direct_gap_eV": 3.36, "density_g_per_cm3": 3.73, "volume_Å3_per_atom": 33.43, "magnetic_order": "none", "dimensions_of_bonding": 3, "is_polar": false, "nearest_neighbours_Å": {"Zn–Br": 2.61, "Sc–Br": 2.65, "Rb–Br": 3.37}, "neighbours": {"Rb": "6 Br at 3.37 Å [RbBr₆ octahedron, angles 80 to 101°]", "Zn": "6 Br at 2.61 Å [ZnBr₆ octahedron, angles 84 to 97°]", "Sc": "6 Br at 2.65 Å [ScBr₆ octahedron, angles 83 to 97°]", "Br": "1 Zn at 2.61 Å, 1 Sc at 2.65 Å (Zn–Br–Sc 96°) and 1 Rb at 3.37 Å"}, "shortest_distances_of_other_pairs_Å": {"Zn–Sc": 3.92}, "lowest_mixture_of_other_formulas": [{"formula": "Rb3Sc2Br9", "space_group": "P6_3/mmc", "share_of_atoms": 0.518, "formation_energy_eV_per_atom": -2.017, "structure_is_from": "the Materials Project"}, {"formula": "ZnBr2", "space_group": "I4_1/acd", "share_of_atoms": 0.333, "formation_energy_eV_per_atom": -1.011, "structure_is_from": "the Materials Project"}, {"formula": "ScBr3", "space_group": "R-3", "share_of_atoms": 0.148, "formation_energy_eV_per_atom": -1.954, "structure_is_by_analogy": true}], "energy_above_that_mixture_meV_per_atom": 52}, "notes_on_the_results": {"notes": ["Through its 6 Br, Zn shares edges with 3 Sc. Through its 6 Br, Sc shares edges with 3 Zn. That count leaves out Rb.", "No moments survive from a start with parallel spins.", "The band gap is direct, at Γ. The valence bands are as high at a point near k = (0, 0, 0.25), to within 0.01 eV. Here k is in the reciprocal axes of the conventional cell."], "on_the_method": {"known_error": "On compounds with a large volume per atom in our tests, it missed measured formation enthalpies by 0.06 eV per atom and volumes by 1.7% on average. Its competing phases and elements may have used any of our builds. Put on one zero, their energies agreed within 0.13 meV per atom in nine of ten, but about one magnetic run in fifty ended in another state."}}, "run_times": {"relaxation_and_ground_state": ["The learned potential PET-MAD, first guess at the structure, which DFT may not use (9 atoms): 14 s on 4 vCPUs (AMD EPYC).", "r²SCAN+rVV10 single point, 2 runs (9 atoms): 20 s (150 k-points) and 23 s (48 k-points, spin-polarised) on 4 vCPUs (Intel Xeon).", "r²SCAN+rVV10 relaxation (9 atoms, 48 k-points, 6 steps): 23 s on 4 vCPUs (Intel Xeon).", "r²SCAN+rVV10 single point with band energies, 2 runs (9 atoms, 48 k-points): 12 s (bands at 10 k-points) and 15 s (bands at 33 k-points) on 4 vCPUs (Intel Xeon).", "Together these used 7.1 vCPU-minutes."]}}